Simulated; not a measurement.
{"formula": "SrCaZnP2", "space_group": "Cmc2_1", "property": "refractive index and optical absorption", "method": {"name": "r²SCAN by independent particles, moved to HSE06's gap, without excitons, local fields, phonons or spin–orbit coupling", "program": "dft", "known_error": "In our tests on 54 crystals with direct gaps over 1.2 eV, it missed the refractive index measured below the gap by 3% on average, while Abbe numbers were about a quarter too high, and absorption near the edge was often only half the measured."}, "notes": ["The onsets share the error of HSE06's gap. In our tests on 150 semiconductors to which it gave 1 to 4 eV, HSE06 missed the measured gap by 0.3 eV on average, and was up to about 1 eV too narrow in ionic ones.", "Coordinates of k are in the reciprocal axes of the conventional cell.", "The remaining notes are on the crystal's structure and ground state.", "The gap in r²SCAN is typically 20 to 30% too narrow, by our tests."], "caution": "Some of these results are doubtful; see the notes after them.", "values": {"refractive_index_at_long_wavelengths": 2.86, "electronic_permittivity": 8.16, "refractive_index_at_589_nm": 3.29, "refractive_index_at_589_nm_by_polarisation": {"along a": 3.28, "along b": 3.35, "along c": 3.24}, "birefringence_at_long_wavelengths": 0.007, "birefringence_at_589_nm": 0.117, "abbe_number": null, "onset_of_direct_absorption_at_1_per_μm_eV": 1.88, "onset_above_band_gap_eV": 0.33, "onset_of_direct_absorption_at_10_per_μm_eV": 2.76, "direct_absorption_at_589_nm_per_μm": 2.4, "efficiency_of_an_ideal_solar_cell_0.5_μm_thick_by_direct_absorption_percent": 19.2}, "structure": {"cell": {"a": 4.147, "b": 16.181, "c": 6.949}, "sites": [["Sr", "4a", 0, 0.203, 0], ["Ca", "4a", 0, 0.028, 0.3146], ["Zn", "4a", 0, 0.4083, 0.1597], ["P", "4a", 0, 0.1625, 0.5717], ["P", "4a", 0, 0.4419, 0.5216]], "relaxed_in": "r²SCAN", "starting_structure": "a calculated one from the Open Quantum Materials Database"}, "ground_state": {"method": "r²SCAN", "program": "dft", "energy_above_hull_meV_per_atom": 0, "magnetic_order": "none"}, "notes_on_the_results": {"notes": ["Every transition is moved up by 0.37 eV, which makes the least direct gap 1.83 eV, as in HSE06. The band gap in HSE06 is 1.55 eV, and without phonons nothing is absorbed between the two.", "The transition across r²SCAN's least direct gap, at the zone-boundary point k = (0, 1, 0), is weak: its Kane energy 2|p|²/m is 0.22 eV, as a mean over polarisations (0.00 along a, 0.00 along b and 0.65 along c). The first transition at that point whose mean Kane energy is 1 eV or more lies 1.17 eV higher.", "Some polarisation reaches 1 per μm at 1.83 eV, and at 2.14 eV all of them do, a spread of 0.30 eV. By axis, it is first reached at 2.14 eV along a, 2.04 eV along b and 1.83 eV along c.", "Up to 9 eV, the mean ε₂, smoothed, has peaks of 14 at 3.6 eV and 14 at 4.6 eV.", "Light of 589 nm lies above the direct gap, so the index there is the real part of a complex one, which we haven't tested and which can change fast with the wavelength. The mean index rises by 0.3214 from 656 to 486 nm, for an Abbe number of 7.1, which doesn't count, since the crystal absorbs at or near those wavelengths.", "Sunlight (AM1.5G) offers 27.4 mA/cm² above the band gap of 1.55 eV, of which a film 500 nm thick on a mirror, with no reflection at its front, absorbs 16.9 by direct transitions. With only the radiative loss of a perfect absorber with that gap, a film's efficiency would be 19.2%."]}, "run_times": {"this_property": ["HSE06 single point with band energies (10 atoms, 80 k-points, bands at 2 k-points): 47 s on 16 vCPUs (AMD EPYC).", "r²SCAN single point with independent-particle optics, 2 runs (10 atoms, 80 k-points): 17 s (1 k-point for the optics, 36 empty bands) and 2.2 min (64 empty bands) on 4 vCPUs (AMD EPYC).", "Together these used 22 vCPU-minutes."]}}